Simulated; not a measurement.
{"formula": "La2Fe5B4", "space_group": "C2/m", "property": "magnetocrystalline anisotropy and orbital moments", "method": {"name": "r²SCAN with spin–orbit coupling, in the projected form, by second variation, summed by tetrahedra, without the spins' canting", "program": "dft", "known_error": "On 20 ferromagnetic metals in our tests, given their measured structures and orders, it had the measured easy direction for 16 and the anisotropy constant within a factor of two for 10, but another order can reverse its sign. r²SCAN has no unique form for spins that can tilt. On 60 random magnets with small cells, in the DFT code but with smearing, older PAW data and coarser k-meshes, the spin–orbit part in its multicollinear form, which we trust less, differed from the projected form's by a median of 21%, and had the other sign for 6."}, "notes": ["The anisotropy field is 2K/M, the magnetic hardness is √(K/μ₀M²), and the bound on the energy product is for a coercivity as large as that field.", "The anisotropy is for 0 K, and includes the dipolar energy. We haven't tested the orbital moments against measurements.", "An element's sites are numbered as they come in the structure.", "The remaining notes are on the crystal's structure and ground state.", "r²SCAN puts the magnetic metals Cr, Fe and Co too low in energy beside many of their compounds, so one that has been made can seem unstable, most of all where that element is among its competing phases.", "r²SCAN can give a metal moments that are too large, or that the real one lacks, and can choose the wrong order."], "structure": {"cell": {"a": 10.147, "b": 5.039, "c": 7.029, "beta": 125.38}, "sites": [["La", "4i", 0.2777, 0, 0.8769], ["Fe", "2a", 0, 0, 0], ["Fe", "8j", 0.0883, 0.2502, 0.3782], ["B", "4i", 0.2298, 0, 0.326], ["B", "4i", 0.4107, 0, 0.3656]], "relaxed_in": "r²SCAN", "starting_structure": "a calculated one from the Alexandria database"}, "values": {"anisotropy_constant_MJ_per_m3": 0.15, "anisotropy_energy_meV_per_magnetic_atom": 0.028, "easy_axis": "[0.69 0 1]", "hard_axis": "b", "direction_is_clear_of_the_k_point_error": true, "anisotropy_field_T": 0.47, "magnetic_hardness_parameter": 0.54, "bound_on_the_energy_product_kJ_per_m3": 130, "spin_magnetisation_T": 0.81, "orbital_moments_μB": {"spins along [0.69 0 1]": {"La": -0.007, "Fe1": 0.059, "Fe2": 0.053, "B1": -0.001}, "spins along [2 0 −3]": {"La": -0.006, "Fe1": 0.065, "Fe2": 0.053, "B1": -0.004}}}, "ground_state": {"method": "r²SCAN", "program": "dft", "energy_above_hull_meV_per_atom": 98, "magnetic_order": "ferromagnetic"}, "notes_on_the_results": {"notes": ["Spin–orbit coupling is added to the collinear state by second variation. In r²SCAN the spin moments within atomic spheres are La −0.19, Fe1 2.45, Fe2 2.26, B1 −0.06, B2 −0.04 μB.", "The easiest direction is [0.69 0 1]. Spins along [2 0 −3] cost 0.0276 meV per magnetic atom more, and along b, the hardest, 0.1769. The barrier between the first two is K = 0.151 MJ/m³, to within about 0.015 from the k-points and how they are summed.", "In meV per magnetic atom, the energy along [2 0 −3] less that along [0.69 0 1] is made of +0.0223 from spin–orbit coupling in second variation with smearing, +0.0056 from removing the smearing and −0.0003 from the dipolar fields between the atoms (without a sample's shape). Half the change in each element's spin–orbit energy is La +0.0073, Fe +0.0137, B +0.0001. That splits what two elements cause together equally between them, and would add up to the first part if second order were exact.", "Orbital moments are means over a site's atoms, projected on orthogonalised (Löwdin) atomic orbitals, in second variation, and positive where parallel to the atom's spin.", "The dipolar part is summed over the spin density of the run without spin–orbit coupling. It leaves out each atom's field on itself, taking an atom to be all the points that lie nearest to it. With touching spheres as the atoms, it would be +0.0000 meV per magnetic atom, in place of −0.0003.", "In its projected form, r²SCAN sees the spin density only along the direction that is being tested, so a tilt of the spins away from that direction has no exchange field. Symmetry lets the spins cant when they lie along some of these directions. The projected form leaves out the energy of that canting, which can exceed the whole anisotropy, and reverse its sign.", "The finest k-mesh has 2,304 points. The directions' energies are summed on it by tetrahedra, which have no smearing but converge more slowly with the k-mesh. The density, the spin and orbital moments and the elements' shares have a Gaussian smearing of 0.1 eV. The PAW data and the cutoff, of 561 eV, are the defaults of the DFT code."]}, "run_times": {"this_property": ["r²SCAN single point (11 atoms, 288 k-points, spin-polarised): 2.3 min on 4 vCPUs (Intel Xeon).", "NumPy and SciPy, dipolar sum over the spin density: 15 s on 4 vCPUs (Intel Xeon).", "r²SCAN single point with force-theorem magnetic anisotropy, continued from the converged state (11 atoms, 288 k-points, 2,304-point k-mesh for the non-self-consistent bands, spin-polarised): 21 min on 4 vCPUs (Intel Xeon).", "Together these used 94 vCPU-minutes."]}}